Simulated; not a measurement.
{"formula": "YCuIn", "space_group": "P-62m", "property": "orbital make-up of the electronic states", "method": {"name": "r²SCAN, with Löwdin's projections of the states", "program": "our DFT code", "known_error": "In our tests on 61 crystals, our DFT code and VASP agreed within 0.05 eV on a centre and 1 point on a share nine times in ten, but another choice of orbitals often changes a share by 10 to 60% of itself, and typically moves a centre by 0.1 eV, or by 0.3 for an early metal's d and 0.7 for a metal's p."}, "notes": ["Our DFT code projects the states on free atoms' orbitals, made orthogonal by Löwdin's method, and our own script averages over energy, so counts and shares are approximate.", "A shell's centre is the mean energy of the middle 80% of its filled states, over all its element's atoms, and its marks are the means around their 10% and 90% points. Its count includes its share of the bonds, so a formally empty shell has one too.", "Energies are from the Fermi level, and states are counted down to −12 eV, or −17 for Y 4d, In 5s and In 5p. A shell may have gaps between its marks, so its centre is a mean and needn't be a level. Weight in a distant band can pull a mark far out, and the centre too.", "Densities of states are of both spins, and are converged to about 5%, except beside narrow peaks and in dips. Those at the Fermi level are averaged over about 0.1 eV, so beside a steep edge they take in its tail.", "The rest of the states lies in shells that aren't named, such as most elements' outer s, or in no orbital, as between the atoms. Most metals' empty p shells aren't projected on, so their neighbours' counts and shares take in part of that weight.", "The d shell of Y is wide enough to take in part of the neighbours' states, so its weight in the filled states and at the Fermi level can be too high.", "These states are calculated without spin–orbit coupling, which would split In 5p."], "values": {"filled_shells": {"Y 4d": {"electrons_per_atom": 2.2, "centre_eV": -2.07, "lower_mark_eV": -5.4, "upper_mark_eV": -0.3}, "Cu 3d": {"electrons_per_atom": 9.7, "centre_eV": -3.28, "lower_mark_eV": -3.7, "upper_mark_eV": -2.8}, "In 5s": {"electrons_per_atom": 1.2, "centre_eV": -5.9, "lower_mark_eV": -8.1, "upper_mark_eV": -2.2}, "In 5p": {"electrons_per_atom": 2.5, "centre_eV": -2.45, "lower_mark_eV": -5.7, "upper_mark_eV": -0.5}}, "states_at_the_fermi_level_per_eV_per_atom": 0.37, "mean_states_per_eV_per_atom_in_ranges_from_the_fermi_level": {"−1.5 to 0 eV": 0.55, "−0.3 to 0 eV": 0.48, "0 to 0.3 eV": 0.34, "0 to 1.5 eV": 0.5}, "shares_at_the_fermi_level_percent": {"Y 4d": 52, "In 5p": 24, "Cu 3d": 5, "In 5s": 2, "the rest": 17}, "states_at_the_fermi_level_per_eV_per_atom_of_its_element": {"Y 4d": 0.58, "Cu 3d": 0.06, "In 5s": 0.019, "In 5p": 0.27}}, "structure": {"cell": {"a": 7.488, "c": 3.877}, "sites": [["Y", "3f", 0.4096, 0, 0], ["Cu", "1a", 0, 0, 0], ["Cu", "2d", "1/3", "2/3", 0.5], ["In", "3g", 0.7449, 0, 0.5]], "relaxed_in": "r²SCAN", "starting_structure": "a calculated one from the Materials Project"}, "ground_state": {"method": "r²SCAN", "program": "our DFT code", "energy_above_hull_meV_per_atom": 0, "magnetic_order": "none"}, "notes_on_the_results": {"notes": ["Within 1.5 eV of the Fermi level the density of states, per eV and atom and averaged over about 0.1 eV, is highest (0.71) at +1.20 eV. Within 1.5 eV of the Fermi level it is lowest (0.34) at +0.20 eV."]}, "run_times": {"this_property": ["Our DFT code, r²SCAN single point with density of states (9 atoms, 324 k-points, 1,700-point k-mesh for the density of states): 33 s on 16 vCPUs (AMD EPYC)."]}}